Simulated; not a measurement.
{"formula": "MgRh5Ga4", "space_group": "P4/mmm", "property": "electric field gradients and quadrupole couplings", "method": {"name": "r²SCAN", "program": "dft", "known_error": "In our tests on 74 crystals, 83 quadrupole couplings of various elements lay typically 10% from the measured ones, and within 25% four times in five, though small ones can be far off."}, "notes": ["The gradients are for atoms at rest. Vzz is the tensor's principal value of largest size. A coupling is the size of eQVzz/h, for the isotope's tabulated quadrupole moment Q (Stone, IAEA, INDC(NDS)-0833, 2021). A site's number counts its element's sites in the structure's order."], "caution": "Some of these results are doubtful; see the notes after them.", "structure": {"cell": {"a": 3.015, "c": 15.108}, "sites": [["Mg", "1a", 0, 0, 0], ["Rh", "1d", 0.5, 0.5, 0.5], ["Rh", "2h", 0.5, 0.5, 0.1095], ["Rh", "2h", 0.5, 0.5, 0.3039], ["Ga", "2g", 0, 0, 0.1996], ["Ga", "2g", 0, 0, 0.4002]], "relaxed_in": "r²SCAN", "starting_structure": "a calculated one from the Open Quantum Materials Database"}, "values": {"sites": {"Mg": {"Vzz_1e21_V_per_m2": 0.45, "asymmetry": 0.0, "isotope": "25Mg", "quadrupole_coupling_size_MHz": 2.16, "highest_NQR_line_MHz": 0.649}, "Rh1": {"Vzz_1e21_V_per_m2": -2.39, "asymmetry": 0.0}, "Rh2": {"Vzz_1e21_V_per_m2": 1.59, "asymmetry": 0.0}, "Rh3": {"Vzz_1e21_V_per_m2": -2.03, "asymmetry": 0.0}, "Ga1": {"Vzz_1e21_V_per_m2": -0.5, "asymmetry": 0.0, "Vzz_axis": "along c", "isotope": "69Ga", "quadrupole_coupling_size_MHz": 2.07, "highest_NQR_line_MHz": 1.03}, "Ga2": {"Vzz_1e21_V_per_m2": 0.09, "asymmetry": 0.0, "Vzz_axis": "along c", "isotope": "69Ga", "quadrupole_coupling_size_MHz": 0.38, "highest_NQR_line_MHz": 0.19}}}, "ground_state": {"method": "r²SCAN", "program": "dft", "energy_above_hull_meV_per_atom": 34, "magnetic_order": "none"}, "notes_on_the_results": {"notes": ["By Löwdin's projections, Ga1's p orbital along the axis of Vzz holds 0.80 electrons, and the two across it 0.73 each on average; Ga2's p orbital along the axis of Vzz holds 0.72 electrons, and the two across it 0.72 each on average. These counts move charge from anions to cations, so they compare only between sites with like neighbours, and to about 0.03 electron. In our tests an imbalance of under 0.2 electron followed the gradient poorly.", "At Mg, Rh1, Rh2 and Rh3, a coarser mesh of k-points may change the gradient by up to a quarter, or by 0.04 × 10²¹ V/m² where it is small."]}, "run_times": {"this_property": ["r²SCAN single point with electric field gradients (10 atoms, 2,888 k-points): 10 s on 16 vCPUs (AMD EPYC).", "r²SCAN single point with electric field gradients (10 atoms, 1,350 k-points): 36 s on 4 vCPUs (AMD EPYC).", "r²SCAN single point (10 atoms, 676 k-points): 33 s on 4 vCPUs (AMD EPYC).", "Together these used 7.3 vCPU-minutes."]}}